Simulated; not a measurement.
{"series": "S at the asymmetric 52.2° boundary (3 -4 0)/(2 -11 10) (Σ75) of Cu (fcc)", "what_changes": "the coverage", "about": "These values are gathered from the members' own records, and the series may have further members that aren't given here. A pair of members is compared in the methods that have both. The methods disagree on it if two put it in opposite orders, each by more than any stated margin, and it's otherwise too close to tell if one is within that margin. Signs are counted likewise. A percentage is null where the mean size is within the margin. Agreement between methods doesn't show that they're right.", "quantities": [{"quantity": "the added specific resistance at 300 K, in fΩ m²", "methods_and_checks": ["Plane-wave DFT, of one flat boundary in a small repeat, which r²SCAN relaxed from learned potentials' proposals. Clean, it has about 0.2 fΩ m² in r²SCAN. A resistance is from the Landauer transmission, and leaves out the perfect crystals' ballistic one. We found no usable measurement of what a known amount of an impurity adds to a boundary's resistance. On elemental metals' clean boundaries this method missed its lab check, as in earlier studies, since real polycrystals resisted up to several times as much. These energies haven't been compared with measurements."], "members": [{"member": "2.09 per nm²", "note": "The host has changed its form, which the added resistance includes. With the guests taken out again, r²SCAN relaxes it to 0.30 eV a repeat above the clean form, where it has 0.2 fΩ m² against the clean form's 0.196. ", "r²SCAN": 0.223, "PBEsol": 0.21, "LAK": 0.232}, {"member": "4.17 per nm²", "note": "The host has changed its form, which the added resistance includes. With the guests taken out again, r²SCAN relaxes it to 0.13 eV a repeat above the clean form, where it has 0.173 fΩ m² against the clean form's 0.196. Fewer than two of the independent searches ended on a form that r²SCAN puts within 0.03 J/m² of this one, so a lower one may well exist. ", "r²SCAN": 0.456, "PBEsol": 0.418, "LAK": 0.485}, {"member": "8.34 per nm²", "note": "The host has changed its form, which the added resistance includes. With the guests taken out again, r²SCAN relaxes it to 0.57 eV a repeat above the clean form, where it has 0.225 fΩ m² against the clean form's 0.196. Fewer than two of the independent searches ended on a form that r²SCAN puts within 0.03 J/m² of this one, so a lower one may well exist. ", "r²SCAN": 1.341, "PBEsol": 1.157, "LAK": 1.507}], "agreement": {"margin": 0.003, "all methods": {"on_each_member's_sign": {"agree": 3, "disagree": 0}, "on_each_pair's_order": {"agree": 3, "disagree": 0}}, "PBEsol against r²SCAN": {"on_each_member's_sign": {"agree": 3, "disagree": 0}, "on_each_pair's_order": {"agree": 3, "disagree": 0}, "mean_difference": -0.0783, "mean_absolute_difference_as_percent_of_the_mean_size": 11.6, "mean_absolute_difference_in_changes_between_members_as_percent_of_their_mean_size": 15.3}, "LAK against r²SCAN": {"on_each_member's_sign": {"agree": 3, "disagree": 0}, "on_each_pair's_order": {"agree": 3, "disagree": 0}, "mean_difference": 0.068, "mean_absolute_difference_as_percent_of_the_mean_size": 10.1, "mean_absolute_difference_in_changes_between_members_as_percent_of_their_mean_size": 14.0}}}, {"quantity": "the segregation energy from the bulk, in eV for each guest, which favours the boundary if negative", "methods_and_checks": ["Plane-wave DFT, of one flat boundary in a small repeat, which r²SCAN relaxed from learned potentials' proposals. Clean, it has about 0.2 fΩ m² in r²SCAN. A resistance is from the Landauer transmission, and leaves out the perfect crystals' ballistic one. We found no usable measurement of what a known amount of an impurity adds to a boundary's resistance. On elemental metals' clean boundaries this method missed its lab check, as in earlier studies, since real polycrystals resisted up to several times as much. These energies haven't been compared with measurements."], "members": [{"member": "2.09 per nm²", "note": "The host has changed its form, which the added resistance includes. With the guests taken out again, r²SCAN relaxes it to 0.30 eV a repeat above the clean form, where it has 0.2 fΩ m² against the clean form's 0.196. ", "r²SCAN": -1.15, "PBEsol": -1.04, "RPBE": -0.96}, {"member": "4.17 per nm²", "note": "The host has changed its form, which the added resistance includes. With the guests taken out again, r²SCAN relaxes it to 0.13 eV a repeat above the clean form, where it has 0.173 fΩ m² against the clean form's 0.196. Fewer than two of the independent searches ended on a form that r²SCAN puts within 0.03 J/m² of this one, so a lower one may well exist. ", "r²SCAN": -1.11, "PBEsol": -0.95, "RPBE": -0.93}, {"member": "8.34 per nm²", "note": "The host has changed its form, which the added resistance includes. With the guests taken out again, r²SCAN relaxes it to 0.57 eV a repeat above the clean form, where it has 0.225 fΩ m² against the clean form's 0.196. Fewer than two of the independent searches ended on a form that r²SCAN puts within 0.03 J/m² of this one, so a lower one may well exist. ", "r²SCAN": -1.22, "PBEsol": -1.03, "RPBE": -1.02}], "agreement": {"margin": 0.1, "all methods": {"on_each_member's_sign": {"agree": 3, "disagree": 0}, "on_each_pair's_order": {"agree": 0, "disagree": 0, "too_close_to_tell": 3}}, "PBEsol against r²SCAN": {"on_each_member's_sign": {"agree": 3, "disagree": 0}, "on_each_pair's_order": {"agree": 0, "disagree": 0, "too_close_to_tell": 3}, "mean_difference": 0.153, "mean_absolute_difference_as_percent_of_the_mean_size": 13.2, "mean_absolute_difference_in_changes_between_members_as_percent_of_their_mean_size": null}, "RPBE against r²SCAN": {"on_each_member's_sign": {"agree": 3, "disagree": 0}, "on_each_pair's_order": {"agree": 0, "disagree": 0, "too_close_to_tell": 3}, "mean_difference": 0.19, "mean_absolute_difference_as_percent_of_the_mean_size": 16.4, "mean_absolute_difference_in_changes_between_members_as_percent_of_their_mean_size": null}}}]}